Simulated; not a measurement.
{"formula": "Pd2MnAl", "space_group": "P4/mmm", "property": "magnetic ground state among collinear orders", "method": {"name": "r²SCAN", "program": "dft", "known_error": "On metals of V to Ni other than oxides and halides in our tests, it told rightly whether a magnet has a net moment or is an antiferromagnet in 82 of 96, made strong magnets' net moments 14% too large on average, and gave moments to 13 of 22 that have no magnetic order. Its competing phases and elements may have used any of our builds. Put on one zero, their energies agreed within 0.13 meV per atom in nine of ten, but about one magnetic run in fifty ended in another state."}, "notes": ["The moments are spins alone, and a site's is that within a sphere whose radius is about 0.4 of its atom's shortest bond.", "Plain r²SCAN's moments in the antiferromagnetic metals that we tested were about right where the measured ones are large, but 1 to 2 μB too high where those are about 2 μB or less. Plain r²SCAN also gives moments, small or large, to many metals that have no magnetic order."], "caution": "Some of these results are doubtful; see the notes after them.", "structure": {"cell": {"a": 4.461, "c": 2.925}, "sites": [["Pd", "2e", 0, 0.5, 0.5], ["Mn", "1a", 0, 0, 0], ["Al", "1c", 0.5, 0.5, 0]], "relaxed_in": "r²SCAN", "starting_structure": "a calculated one from the Alexandria database"}, "values": {"magnetic_order": "antiferromagnetic", "kind_of_order_is_decided_in_this_method": true, "net_moment_μB_per_formula_unit": 0.0, "site_moments_μB": {"Mn": [4.1, -4.1]}, "list_of_orders": [{"order": "the ground state's order (spins opposed in all of the Mn–Mn pairs at 3.03 Å and none at 4.40 Å)", "energy_meV_per_magnetic_atom": -81}, {"order": "spins opposed in none of the Mn–Mn pairs at 3.03 Å and all at 4.40 Å", "energy_meV_per_magnetic_atom": -40}, {"order": "spins opposed in half of the Mn–Mn pairs at 3.03 Å and half at 4.40 Å", "energy_meV_per_magnetic_atom": -31}, {"order": "spins opposed in half of the Mn–Mn pairs at 3.03 Å and none at 4.40 Å", "energy_meV_per_magnetic_atom": -29}, {"order": "parallel spins", "energy_meV_per_magnetic_atom": 0}]}, "ground_state": {"method": "r²SCAN", "program": "dft", "energy_above_hull_meV_per_atom": 29}, "notes_on_the_results": {"notes": ["By their coarse meshes of k-points, the list's energies can be several meV off.", "The crystal's relaxation moved far from the starting structure.", "Another structure of this formula, one from the Materials Project in space group Fm-3m, lies 12 meV per atom below the crystal.", "Spins are opposed in all of the Mn–Mn pairs at 2.93 Å. The spins form alternating (001) layers, 2.9 Å apart.", "This is the lowest state found from 13 collinear starts. The list's distances and energies, per Mn, are from rougher runs with fewer k-points, on the structure relaxed from parallel spins. With the two compared states relaxed and with the full k-points, this state lies 80 meV per Mn below parallel spins. The list leaves out further states, from −23 up."]}}